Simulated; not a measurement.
{"formula": "ZrWMoO8", "space_group": "R3", "property": "spin–orbit splittings at the band edges", "method": {"name": "r²SCAN with spin–orbit coupling", "program": "dft", "known_error": "In our tests on 11 semiconductors with no atom heavier than tellurium, r²SCAN's split-off energies were typically 5% under the measured ones (in Carrier and Wei, arXiv:cond-mat/0403409), while its gaps are usually too narrow, and its spin splittings have had only one test against measurement (Sakano et al., arXiv:1205.3005)."}, "notes": ["The bands, and so the gap, were made self-consistent with spin–orbit coupling, with no atom moved.", "Coordinates of k are in the reciprocal axes of the conventional cell.", "The remaining notes are on the crystal's structure and ground state.", "In a wide-gap oxide of Ti, V, Nb, Ta, Mo or W, the gap in r²SCAN is typically 0 to 15% below the measured edge of absorption, by our tests."], "structure": {"cell": {"a": 9.86, "c": 17.682}, "sites": [["Zr", "3a", 0, 0, 0], ["Zr", "3a", 0, 0, 0.2926], ["Zr", "3a", 0, 0, 0.5881], ["W", "9b", 0.0053, 0.7019, 0.8587], ["Mo", "9b", 0.0355, 0.3607, 0.3951], ["O", "9b", 0.004, 0.1731, 0.659], ["O", "9b", 0.0207, 0.1837, 0.3603], ["O", "9b", 0.0224, 0.1888, 0.0623], ["O", "9b", 0.0463, 0.5957, 0.436], ["O", "9b", 0.1173, 0.3784, 0.4841], ["O", "9b", 0.1688, 0.6872, 0.8938], ["O", "9b", 0.1669, 0.6719, 0.5954], ["O", "9b", 0.1691, 0.689, 0.1919]], "relaxed_in": "r²SCAN", "starting_structure": "a calculated one from the Alexandria database"}, "values": {"r²SCAN_gap_without_the_coupling_eV": 3.41, "r²SCAN_gap_with_the_coupling_eV": 3.37, "valence_top_at": "zone-boundary point k = (0, 0, 1.5)", "conduction_bottom_at": "Γ", "valence_spin_splitting_meV": 0, "valence_spin_splitting_coefficient_α_eV_Å": "under 0.05", "conduction_spin_splitting_meV": 0, "conduction_spin_splitting_coefficient_α_eV_Å": "under 0.05"}, "ground_state": {"method": "r²SCAN", "program": "dft", "energy_above_hull_meV_per_atom": 20, "magnetic_order": "none"}, "notes_on_the_results": {"notes": ["Without the coupling, neither edge is a threefold level that lies clear of the other bands, so no split-off energy is given.", "Spins at the valence edge: the band's two branches lie within 1 meV of each other. Near the zone-boundary point k = (0, 0, 1.5) they have no splitting that is linear in k, or one with a coefficient under 0.05 eV Å. The fit gives about 0.036, which is too small to be resolved here.", "Spins at the conduction edge: the band's two branches lie within 1 meV of each other. Near Γ they have no splitting that is linear in k, or one with a coefficient under 0.05 eV Å. The fit gives about 0.040, which is too small to be resolved here.", "The remaining notes are on the crystal's structure and ground state.", "An estimate puts this formula's other structure higher. It rests on a stored DFT result in the DFT code's r²SCAN+D4, shifted by a fit to the scale of the DFT code's r²SCAN. Only the shift depends on a structure that a learned potential relaxed."]}, "run_times": {"this_property": ["r²SCAN+SOC single point with band energies (33 atoms, 3×3×3 k-mesh, with a search for the band edges over many further k-points): 67 s on 16 vCPUs (AMD EPYC)."]}}